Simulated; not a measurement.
{"formula": "SrPd4Te2", "space_group": "P4_2/mnm", "property": "orbital make-up of the electronic states", "method": {"name": "r²SCAN, with Löwdin's projections of the states", "program": "our DFT code", "known_error": "In our tests on 61 crystals, our DFT code and VASP agreed within 0.05 eV on a centre and 1 point on a share nine times in ten, but another choice of orbitals often changes a share by 10 to 60% of itself, and typically moves a centre by 0.1 eV, or by 0.3 for an early metal's d and 0.7 for a metal's p."}, "notes": ["Our DFT code projects the states on free atoms' orbitals, made orthogonal by Löwdin's method, and our own script averages over energy, so counts and shares are approximate.", "A shell's centre is the mean energy of the middle 80% of its filled states, over all its element's atoms, and its marks are the means around their 10% and 90% points. Its count includes its share of the bonds, so a formally empty shell has one too.", "Energies are from the Fermi level, and states are counted down to −12 eV, or −17 for Te 5s and Te 5p. A shell may have gaps between its marks, so its centre is a mean and needn't be a level. Weight in a distant band can pull a mark far out, and the centre too.", "Densities of states are of both spins, and are converged to about 5%, except beside narrow peaks and in dips. Those at the Fermi level are averaged over about 0.1 eV, so beside a steep edge they take in its tail.", "The rest of the states lies in shells that aren't named, such as most elements' outer s, or in no orbital, as between the atoms. Most metals' empty p shells aren't projected on, so their neighbours' counts and shares take in part of that weight.", "The empty d shell of Sr is projected on for the shares, and not for the counts.", "The d shell of Sr is wide enough to take in part of the neighbours' states, so its weight at the Fermi level can be too high.", "These states are calculated without spin–orbit coupling, which would split Te 5p."], "values": {"filled_shells": {"Pd 4d": {"electrons_per_atom": 9.4, "centre_eV": -2.63, "lower_mark_eV": -4.6, "upper_mark_eV": -1.1}, "Te 5s": {"electrons_per_atom": 1.7, "centre_eV": -12.38, "lower_mark_eV": -12.7, "upper_mark_eV": -7.0}, "Te 5p": {"electrons_per_atom": 4.5, "centre_eV": -4.13, "lower_mark_eV": -6.0, "upper_mark_eV": -0.7}}, "states_at_the_fermi_level_per_eV_per_atom": 0.49, "mean_states_per_eV_per_atom_in_ranges_from_the_fermi_level": {"−1.5 to 0 eV": 0.84, "−0.3 to 0 eV": 0.52, "0 to 0.3 eV": 0.53, "0 to 1.5 eV": 0.24}, "shares_at_the_fermi_level_percent": {"Pd 4d": 57, "Te 5p": 29, "Sr 4d": 6, "Te 5s": 2, "the rest": 6}, "states_at_the_fermi_level_per_eV_per_atom_of_its_element": {"Sr 4d": 0.22, "Pd 4d": 0.49, "Te 5s": 0.028, "Te 5p": 0.5}}, "structure": {"cell": {"a": 8.106, "c": 4.367}, "sites": [["Sr", "2a", 0, 0, 0], ["Pd", "8i", 0.1415, 0.6012, 0], ["Te", "4f", 0.2808, 0.2808, 0]], "relaxed_in": "r²SCAN", "starting_structure": "a calculated one from the Alexandria database"}, "ground_state": {"method": "r²SCAN", "program": "our DFT code", "energy_above_hull_meV_per_atom": 47, "magnetic_order": "none"}, "notes_on_the_results": {"notes": ["Within 1.5 eV of the Fermi level the density of states, per eV and atom and averaged over about 0.1 eV, is highest (1.43) at −1.00 eV. Within 1.5 eV of the Fermi level it is lowest (0.14) at +1.25 eV."]}, "run_times": {"this_property": ["Our DFT code, r²SCAN single point with density of states, 2 runs (14 atoms, 200 k-points, 960-point k-mesh for the density of states): 19 to 27 s each on 16 vCPUs (AMD EPYC).", "Of these, the runs added for the analysis of the shells (methods run: r²SCAN) used 7.2 vCPU-minutes.", "Of these, the runs added for the analysis of the Fermi level (methods run: r²SCAN) used 5.1 vCPU-minutes.", "A calculation may also rest on runs that weren't added for it."]}}